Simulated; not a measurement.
{"formula": "K2Fe(SO4)F3", "space_group": "Pbcn", "property": "band gap", "method": {"name": "HSE06, without phonons or spin–orbit coupling", "program": "dft", "known_error": "In our tests on 44 magnetic insulators of 3d metals, HSE06 missed the measured gap, mostly an edge of absorption, by 0.7 eV on average, and was usually too wide."}, "notes": ["Excitations within a partly filled d shell can absorb light far below this gap.", "Coordinates of k are in the reciprocal axes of the conventional cell.", "The remaining notes are on the crystal's structure and ground state.", "r²SCAN+U can choose the wrong magnetic order, or give one to a crystal that really has none."], "values": {"band_gap_eV": 4.08, "gap_type": "direct", "valence_top_at": "zone-boundary point k = (0.5, 0, 0.5)", "conduction_bottom_at": "zone-boundary point k = (0.5, 0, 0.5)", "least_direct_gap_eV": 4.08, "sizes_of_the_largest_moments_within_atomic_spheres_μB": {"Fe": 4.05, "F": 0.12}}, "structure": {"cell": {"a": 10.955, "b": 8.412, "c": 7.167}, "sites": [["K", "8d", 0.1967, 0.3284, 0.1877], ["Fe", "4a", 0, 0, 0], ["S", "4c", 0, 0.6854, 0.25], ["O", "8d", 0.0582, 0.2081, 0.6054], ["O", "8d", 0.0967, 0.4086, 0.8352], ["F", "4c", 0, 0.1027, 0.25], ["F", "8d", 0.1661, 0.0596, 0.9751]], "relaxed_in": "r²SCAN+U (U = 2.5 eV on Fe)", "starting_structure": "a calculated one from the Materials Cloud three-dimensional crystals database, as copied in the data set Massive Atomic Diversity"}, "ground_state": {"method": "r²SCAN+U", "program": "dft", "energy_above_hull_meV_per_atom": 0, "band_gap_eV": 2.9, "magnetic_order": "antiferromagnetic"}, "notes_on_the_results": {"notes": ["The conduction bands are as low at the zone-boundary point k = (0, 0.5, 0.5), to within 0.01 eV."]}, "run_times": {"this_property": ["HSE06 single point with band energies (44 atoms, 12 k-points, bands at 7 k-points, spin-polarised): 66 s on 32 vCPUs (AMD EPYC)."]}}